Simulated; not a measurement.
{"formula": "MnTiO3", "space_group": "C2/m", "property": "refractive index and optical absorption", "method": {"name": "r²SCAN+U by independent particles, moved to HSE06's gap, without excitons, local fields, phonons or spin–orbit coupling", "program": "our DFT code", "known_error": "We have no test on magnets, and in our tests on 54 other crystals with direct gaps over 1.2 eV, it missed the refractive index measured below the gap by 3% on average."}, "notes": ["In a magnet one shift for all transitions is crude, and those within an ion's own shell, which colour many such crystals, are missing.", "The onsets share the error of HSE06's gap. In our tests on 44 magnetic insulators of 3d metals, HSE06 missed the measured gap, mostly an edge of absorption, by 0.7 eV on average, and was usually too wide.", "The remaining notes are on the crystal's structure and ground state.", "In our tests on oxides of divalent Mn or Ni, the gap in r²SCAN with a U was mostly too narrow, by up to 1.8 eV.", "r²SCAN+U can choose the wrong magnetic order, or give one to a crystal that really has none."], "caution": "The crystal's structure or ground state is in some doubt; see the notes after the results.", "structure": {"cell": {"a": 11.527, "b": 3.377, "c": 6.071, "beta": 97.27}, "sites": [["Mn", "4i", 0.1387, 0, 0.3697], ["Ti", "4i", 0.3827, 0, 0.1197], ["O", "4i", 0.1611, 0, 0.9952], ["O", "4i", 0.3247, 0, 0.3877], ["O", "4i", 0.4616, 0, 0.7814]], "relaxed_in": "r²SCAN+U (U = 1.7 eV on Mn and 1.4 eV on Ti)", "starting_structure": "a calculated one from the Alexandria database"}, "values": {"refractive_index_at_long_wavelengths": 2.13, "electronic_permittivity": 4.54, "refractive_index_at_589_nm": 2.2, "refractive_index_at_589_nm_by_polarisation": {"at 29° from c": 2.18, "at 12° from b": 2.18, "at 19° from a": 2.24}, "birefringence_at_long_wavelengths": 0.049, "birefringence_at_589_nm": 0.055, "abbe_number": 22, "onset_of_direct_absorption_at_1_per_μm_eV": 4.03, "onset_above_band_gap_eV": 0.3, "onset_of_direct_absorption_at_10_per_μm_eV": 4.26, "direct_absorption_at_589_nm_per_μm": 0, "efficiency_of_an_ideal_solar_cell_0.5_μm_thick_by_direct_absorption_percent": 0.1}, "measured": ["Measured on MnTiO3 (pyrophanite): refractive index 2.48 (at 589 nm, anisotropic crystal).", "Measured on MnTiO3 (pyrophanite): refractive index 2.48 (at 589 nm, single listed index).", "Measured on MnTiO3 (pyrophanite, R-3): size of the birefringence 0.27 (at 589 nm)."], "ground_state": {"method": "r²SCAN+U", "program": "our DFT code", "energy_above_hull_meV_per_atom": 78, "magnetic_order": "antiferromagnetic"}, "repeats": [{"of": "an absorption spectrum", "report": ["Optical spectrum by independent particles, in VASP with r²SCAN+U, on the structure that r²SCAN+U relaxed in our DFT code, without excitons, local fields, phonons or spin–orbit coupling. It takes from our DFT code what the highest bands add to ε₁. VASP's own direct gap at our DFT code's k-point is 2.70 eV, against 2.82 in our DFT code. VASP's spectrum is moved to the first run's gaps in HSE06, which weren't repeated here.", "It gives: Kane energy of the transition across the least direct gap, 0.01 eV; photon energy at which absorption reaches 1 per μm, 4.06 eV; height of the onset of absorption above the band gap, 0.32 eV; absorption coefficient at 589 nm, 0.00 per μm; spread of the onset of absorption between polarisations, 0.11 eV; refractive index at 589 nm, 2.20; birefringence at 589 nm, 0.057; electronic permittivity by independent particles, 4.53; Abbe number, 22.6; long-wave birefringence by independent particles, 0.051; limiting solar efficiency of a film 500 nm thick, 0.1%."]}], "notes_on_the_results": {"notes": ["Every transition is moved up by 0.94 eV, which makes the least direct gap 3.76 eV, as in HSE06. The band gap in HSE06 is 3.74 eV, and without phonons nothing is absorbed between the two.", "The transition across r²SCAN+U's least direct gap is weak: its Kane energy 2|p|²/m is 0.01 eV, as a mean over polarisations. The first transition at that point whose mean Kane energy is 1 eV or more lies 1.91 eV higher.", "Some polarisation reaches 1 per μm at 3.99 eV, and at 4.08 eV all of them do, a spread of 0.09 eV. The first polarisation lies at 37° from c and the last at 48° from a, 79° apart.", "Up to 11 eV, the mean ε₂, smoothed by 0.1 eV, has a peak of 6.1 at 8.8 eV.", "The remaining notes are on the crystal's structure and ground state.", "The crystal lies 78 meV per atom above another structure of this formula, a measured one (COD 9007384) in space group R-3."]}, "run_times": {"this_property": ["Our DFT code, HSE06 single point with band energies (20 atoms, 36 k-points, bands at 8 k-points, spin-polarised): 30 s on 16 vCPUs (AMD EPYC).", "Our DFT code, r²SCAN+U single point with independent-particle optics (20 atoms, 192 k-points, 184 bands, k·p interpolation between the k-points, spin-polarised): 4.2 min on 16 vCPUs (Intel Xeon).", "Our DFT code, r²SCAN+U single point with independent-particle optics (20 atoms, 192 k-points, 1 k-point for the optics, 70 empty bands, spin-polarised): 37 s on 16 vCPUs (AMD EPYC).", "Together these used 84 vCPU-minutes."]}}